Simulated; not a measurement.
{"step": "Mo(PhEt)* → Mo* + PhEt*", "abbreviations": {"PhEt": "ethylbenzene, C8H10"}, "face": "Mo(111)", "about": "Part of a network of reactions for the thermal atomic layer deposition of Mo on itself. The slab was cut from the crystal at rev-vdW-DF2's lattice (a = 3.149 Å), and is 9.7 Å thick, with its lowest 50% of atoms held. In rev-vdW-DF2 its surface energy is 8% above that of the lowest face that was tried, (110). In rev-vdW-DF2's tests of this slab with Cl, CO and an adatom, a finer k-mesh than the energies' moved an energy of adsorption by up to 0.03 eV (1.5%), a wider cell (where the site was the same) by 0.010 eV (0.6%), and more held layers by 0.06 eV (3.7%), where the percentages are of those energies' mean size.", "method": "Plane-wave PAW DFT in our DFT code. rev-vdW-DF2 made the structures and vibrations, from starts that learned potentials proposed, and r²SCAN+rVV10, optB88-vdW and RPBE are single points on those structures. optB88-vdW is close kin to rev-vdW-DF2, so their agreement shows little, and RPBE has no dispersion, so it binds large fragments too weakly. A star marks what is adsorbed. Each fragment is alone in its cell on a clean face, where a film that grows is crowded and rough. Energies are electronic, with no zero-point energy unless they say so. The slab is Mo84, with its lowest 42 atoms held, in a cell of 1.20 nm² by 27.5 Å, with a dipole correction. Its k-mesh is 2×2 shifted for structures and 3×3 shifted for energies, which are extrapolated from a Gaussian smearing of 0.2 eV. Each energy had a search for lower electronic states. rev-vdW-DF2's also tested for a magnet, and the other methods have spin only where it found one. Wavenumbers are with the slab held still, so by the reduced mass the stretch of a bond to one of its atoms is too low, by up to about half where that atom is much the lighter. Reactants and products are each at their lowest found, and apart, from runs that aren't among those timed here. Atoms count as bonded within 1.22 times the sum of their covalent radii plus 0.1 Å, and hollows of different stacking aren't told apart.", "search": "The learned potential PET-MAD began 32 scans, and refined the lowest, which it also tried at 24 other places. Another learned potential climbed from 32 copies of the lowest tops. DFT tried 4 of the lowest paths, and a lower one may exist. Moves between sites and conformers are taken to be faster than the step. One calculator jumped between all these structures, which is the likely cause of any warning on its trajectory's energy.", "known_errors": ["Against 15 barriers of small molecules on Ru, Rh, Ir and NiAl, derived from measurements (three are those of functionals that match molecular beams, one of them RPBE), the mean absolute error was 0.41 eV (46% of the mean size) in rev-vdW-DF2, 0.50 (55%) in r²SCAN+rVV10, 0.35 (39%) in optB88-vdW and 0.16 (18%) in RPBE. On average rev-vdW-DF2 put the 7 from the gas 0.56 eV (77%) too low, the 5 splittings on the surface 0.29 eV (31%) too low and the 3 recombinations 0.28 eV (22%) too high. In rev-vdW-DF2, 29 differences between them of over 0.2 eV (0.87 on average) were 58% off, and 86% had the right sign. So rev-vdW-DF2 missed our pass mark (0.2 eV and 25%, with differences under 50% off and 85% right in sign). RPBE met it. Trends between faces are barely tested. No measured case had a halogen, a precursor or a large ligand, or was on Mo or a silicide.", "In all 26 whole reactions that were checked against tabulated enthalpies (of metal halides, carbonyls and RuO₄), all four methods put the way from the gaseous precursor to the film too far uphill, by a mean 1.6 to 1.9 eV a molecule (47% to 57% of the mean size). Their spread doesn't show this error, and how it's shared among the steps is unknown.", "A random 162 steps were searched again on PET-MAD alone, about three times as hard and from another seed. In rev-vdW-DF2 its top was over 0.1 eV lower (about 14% of a typical barrier) in 24, and that much higher in 11. Only 10 of the lower ones were converged saddles that lead to the products, and those were at most 0.5 eV lower.", "As a test of the program alone, VASP made r²SCAN+rVV10 single points on the same structures for 1099 steps of smaller fragments without spin. Its barriers differed from our DFT code's by a mean 0.004 eV (0.6% of their mean size), and by at most 0.03."], "outcome": "On the lowest proposed path DFT found no saddle, and its start relaxed straight to the products. The top is no stationary point: DFT relaxed it with its reacting coordinates held where PET-MAD's path was highest, and with springs on any other bond within the adsorbate that was about to part.", "reaction_energy_eV": {"rev-vdW-DF2": 0.52, "r²SCAN+rVV10": 0.53, "optB88-vdW": 0.58, "RPBE": 1.09, "range": "0.57 eV, 84% of their mean size (0.06 eV without RPBE)", "signs": "agree"}, "in_rev-vdW-DF2": {"apart": {"Mo(PhEt)*": "Mo to 7 Mo", "Mo*": "Mo to 7 Mo", "PhEt*": "C to 1 Mo (×7); H to 1 Mo"}, "along_the_path": {"top": {"eV_against_the_top_on_the_structures_mesh": 0.0, "parting_Mo1–C16_Å": 2.72, "bonded": "Mo to 7 Mo; C to 1 Mo (×6); H to 1 Mo; C to 2 Mo"}, "after": {"eV_against_the_top_on_the_structures_mesh": -0.1, "parting_Mo1–C16_Å": 3.12, "bonded": "Mo to 7 Mo; C to 1 Mo (×7); H to 1 Mo"}}, "at_the_top": {"bonds_to_the_slab_Å": {"Mo1–Mo(s)": [2.44, 2.66, 2.67, 2.67, 3.0, 3.06, 3.07], "C6–Mo(s)": [2.58], "H7–Mo(s)": [2.09], "C9–Mo(s)": [2.24], "C10–Mo(s)": [2.55], "C12–Mo(s)": [2.54], "C14–Mo(s)": [2.23], "C16–Mo(s)": [2.3], "C18–Mo(s)": [2.37, 2.6]}, "own_bonds_Å": {"C2–C6": 1.52, "C6–H7": 1.16, "C6–C9": 1.52, "C9–C10": 1.45, "C10–C12": 1.42, "C12–C14": 1.47, "C14–C16": 1.48, "C9–C18": 1.46, "C16–C18": 1.49}, "bader_charge_e": -1.19, "bader_charges_e": {"Mo1": -0.04, "C2": 0.03, "C6": -0.0, "C9": -0.16, "C10": -0.15, "C12": -0.17, "C14": -0.22, "C16": -0.26, "C18": -0.24}, "work_function_eV": {"clean": 4.27, "with_it": 3.63}, "d_band_centre_of_the_bonded_atoms_when_clean_eV": -0.15, "largest_move_of_a_slab_atom_Å": 0.16, "wavenumbers_cm-1": "61 88 107 119 131 154 182 195 197 228 256 267 294 405 411 442 504 533 568 621 657 687 723 751 770 837 857 924 964 981 1041 1050 1074 1106 1128 1222 1225 1250 1283 1310 1338 1341 1360 1416 1422 1428 1497 2308 2729 2849 2916 2976 2981 3003 3019 3020 3040", "structure_Å": "Mo1 0.00 0.00 0.88; C2 -6.79 2.46 3.03; H3 -6.45 3.00 3.93; H4 -7.72 1.92 3.28; H5 -7.04 3.21 2.26; C6 -5.72 1.50 2.53; H7 -6.26 0.82 1.76; H8 -5.47 0.76 3.32; C9 -4.45 2.10 1.98; C10 -4.20 3.53 2.01; H11 -4.98 4.17 2.44; C12 -2.88 4.03 1.95; H13 -2.68 5.02 2.39; C14 -1.73 3.12 1.88; H15 -0.84 3.44 2.44; C16 -1.94 1.65 1.82; H17 -1.32 1.06 2.54; C18 -3.35 1.17 1.79; H19 -3.48 0.19 2.28; Mo(s) 0.04 -0.01 -1.56; Mo(s) -2.55 0.50 -0.60; Mo(s) 0.90 -2.49 -0.66; Mo(s) 1.77 1.94 -0.69; Mo(s) -0.72 2.42 0.03; Mo(s) 2.49 -0.53 0.09; Mo(s) -1.61 -1.97 0.07; Mo(s) -5.01 1.01 0.10; Mo(s) -4.14 5.21 0.09"}}, "notes": ["Another path has a saddle in rev-vdW-DF2, at +0.66 eV from this top."], "run_times": ["a search for a fragment's poses with the learned potential PET-MAD (103 atoms): 1,299 s on 16 vCPUs (Intel Xeon).", "a search for a step's saddles with the learned potential PET-MAD (103 atoms): 1,437 s on 16 vCPUs (Intel Xeon).", "rev-vdW-DF2 search for a saddle and its ends in our DFT code, with the learned potential PET-MAD choosing the steps, 2 runs (103 atoms): 658 to 1,740 s each on 16 vCPUs (AMD EPYC).", "rev-vdW-DF2 relaxation of a slab in our DFT code (84 atoms): 71 s on 16 vCPUs (Intel Xeon).", "rev-vdW-DF2 single point on a slab in our DFT code, with a search for lower electronic states, 3 runs (84 to 103 atoms): 73 to 595 s each on 16 vCPUs (AMD EPYC, Intel Xeon).", "r²SCAN+rVV10 single point on a slab in our DFT code, with a search for lower electronic states, 2 runs (84 to 103 atoms): 220 to 553 s each on 16 vCPUs (AMD EPYC, Intel Xeon).", "optB88-vdW single point on a slab in our DFT code, with a search for lower electronic states, 2 runs (84 to 103 atoms): 70 to 189 s each on 16 vCPUs (AMD EPYC, Intel Xeon).", "RPBE single point on a slab in our DFT code, with a search for lower electronic states, 2 runs (84 to 103 atoms): 80 to 113 s each on 16 vCPUs (AMD EPYC).", "searches for saddles and their ends with a learned potential, and not DFT (103 atoms): 26 s on one shared H100.", "rev-vdW-DF2 force constants of an adsorbate by finite differences in our DFT code, 4 runs (103 atoms): 766 to 1,386 s each on 16 vCPUs (AMD EPYC, Intel Xeon)."]}